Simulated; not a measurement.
{"series": "Groups on a site of Se, in monolayer InSe", "what_changes": "what is put in", "about": "These values are gathered from the members' own records, and the series may have further members that aren't given here. A pair of members is compared in the methods that have both. The methods disagree on it if two put it in opposite orders, each by more than any stated margin, and it's otherwise too close to tell if one is within that margin. Signs are counted likewise. A percentage is null where the mean size is within the margin. Agreement between methods doesn't show that they're right.", "quantities": [{"quantity": "the neutral defect's formation energy, with every element from its own phase, in eV", "methods_and_checks": ["Plane-wave DFT, of single defects or pairs in free-standing monolayers, in cells of 72 to 252 sites at Γ, with no spin–orbit coupling. Each charge's lowest shape and spin was searched for, and charged cells are corrected to a lone defect. HSE06, r²SCAN+rVV10 and rev-vdW-DF2 are relaxed on their own lattices. The screened hybrid, whose exact exchange follows the sheet's screening, is a single point on HSE06's structure. X_Y is X on a site of Y, v a vacancy, ad an adatom and i an interstitial. The levels missed their lab check, by about 15% of the gap against 12 that were measured on substrates, and ordered those no better than chance. HSE06's type of doping was right in 24 of 26 cases. No formation energy was checked against a measurement."], "members": [{"member": "CH_Se", "HSE06": 3.79, "r²SCAN+rVV10": 3.64, "rev-vdW-DF2": 3.43}, {"member": "CH₂_Se", "HSE06": 2.56, "r²SCAN+rVV10": 2.5, "rev-vdW-DF2": 2.36}, {"member": "NH_Se", "HSE06": 1.0, "r²SCAN+rVV10": 0.68, "rev-vdW-DF2": 0.69}, {"member": "CH₃_Se", "HSE06": 2.55, "r²SCAN+rVV10": 2.46, "rev-vdW-DF2": 2.24}, {"member": "NH₂_Se", "HSE06": 1.36, "r²SCAN+rVV10": 1.15, "rev-vdW-DF2": 1.05}, {"member": "OH_Se", "note": "At the charge 0, r²SCAN+rVV10 has another shape or spin than HSE06, and rev-vdW-DF2 starts from that.", "HSE06": -0.33, "r²SCAN+rVV10": -0.6, "rev-vdW-DF2": -1.01}, {"member": "NH₃_Se", "note": "At the charge 0 the same atoms were 0.1 eV lower as another defect, in r²SCAN+rVV10, which isn't counted.", "HSE06": 0.87, "r²SCAN+rVV10": 0.68, "rev-vdW-DF2": 0.56}, {"member": "CN_Se", "HSE06": 3.81, "r²SCAN+rVV10": 3.56, "rev-vdW-DF2": 3.3}, {"member": "CO_Se", "note": "At the charge 0 the same atoms were 0.3 eV lower as another defect, in HSE06, which isn't counted.", "HSE06": 2.05, "r²SCAN+rVV10": 1.87, "rev-vdW-DF2": 1.51}, {"member": "N₂_Se", "note": "At the charge 0 the same atoms were 1.5 eV lower as another defect, in HSE06, which isn't counted.", "HSE06": 4.03, "r²SCAN+rVV10": 3.61, "rev-vdW-DF2": 3.24}, {"member": "NO_Se", "HSE06": 1.71, "r²SCAN+rVV10": 1.0, "rev-vdW-DF2": 1.02}, {"member": "O₂_Se", "HSE06": -2.32, "r²SCAN+rVV10": -2.99, "rev-vdW-DF2": -2.92}, {"member": "SH_Se", "note": "A carrier spreads over the cell, so this value depends on the cell's size. In r²SCAN+rVV10 it moves by +0.01 eV from Γ to the zone's boundary. At the charge 0, r²SCAN+rVV10 has another shape or spin than HSE06, and rev-vdW-DF2 starts from that. In that shape the group has parted.", "HSE06": 1.5, "r²SCAN+rVV10": 1.43, "rev-vdW-DF2": 1.41}], "agreement": {"margin": 0.1, "all methods": {"on_each_member's_sign": {"agree": 13, "disagree": 0}, "on_each_pair's_order": {"agree": 70, "disagree": 3, "too_close_to_tell": 5}}, "r²SCAN+rVV10 against HSE06": {"on_each_member's_sign": {"agree": 13, "disagree": 0}, "on_each_pair's_order": {"agree": 71, "disagree": 2, "too_close_to_tell": 5}, "mean_difference": -0.276, "mean_absolute_difference_as_percent_of_the_mean_size": 12.9, "mean_absolute_difference_in_changes_between_members_as_percent_of_their_mean_size": 11.5}, "rev-vdW-DF2 against HSE06": {"on_each_member's_sign": {"agree": 13, "disagree": 0}, "on_each_pair's_order": {"agree": 71, "disagree": 2, "too_close_to_tell": 5}, "mean_difference": -0.438, "mean_absolute_difference_as_percent_of_the_mean_size": 20.4, "mean_absolute_difference_in_changes_between_members_as_percent_of_their_mean_size": 12.4}}}, {"quantity": "the (+1/0) level, in eV above the middle of each method's own gap", "methods_and_checks": ["Plane-wave DFT, of single defects or pairs in free-standing monolayers, in cells of 72 to 252 sites at Γ, with no spin–orbit coupling. Each charge's lowest shape and spin was searched for, and charged cells are corrected to a lone defect. HSE06, r²SCAN+rVV10 and rev-vdW-DF2 are relaxed on their own lattices. The screened hybrid, whose exact exchange follows the sheet's screening, is a single point on HSE06's structure. X_Y is X on a site of Y, v a vacancy, ad an adatom and i an interstitial. The levels missed their lab check, by about 15% of the gap against 12 that were measured on substrates, and ordered those no better than chance. HSE06's type of doping was right in 24 of 26 cases. No formation energy was checked against a measurement."], "members": [{"member": "CH_Se", "note": "HSE06's gap is 2.27 eV.", "screened hybrid": -0.76, "r²SCAN+rVV10": -0.96, "rev-vdW-DF2": -0.72}, {"member": "CH₂_Se", "note": "HSE06's gap is 2.27 eV. In HSE06 the perfect sheet's own level for trapped holes is deeper than this one or within 0.2 eV of it, so in this step the defect holds them little better, if at all.", "HSE06": -1.19, "screened hybrid": -1.19, "r²SCAN+rVV10": -1.25, "rev-vdW-DF2": -1.0}, {"member": "NH_Se", "note": "HSE06's gap is 2.27 eV. In HSE06 and the screened hybrid the perfect sheet's own level for trapped holes is deeper than this one or within 0.2 eV of it, so in this step the defect holds them little better, if at all. At the charge +1, r²SCAN+rVV10 has another shape or spin than HSE06, and rev-vdW-DF2 starts from that. At the charge +1 the carrier is lower when spread over the cell in r²SCAN+rVV10, where a higher state that holds it is counted.", "HSE06": -1.36, "screened hybrid": -1.38, "r²SCAN+rVV10": -2.02}, {"member": "CH₃_Se", "note": "HSE06's gap is 2.27 eV.", "HSE06": 0.21, "screened hybrid": 0.21, "r²SCAN+rVV10": 0.02, "rev-vdW-DF2": 0.11}, {"member": "NH₂_Se", "note": "HSE06's gap is 2.27 eV.", "HSE06": 0.22, "screened hybrid": 0.14, "r²SCAN+rVV10": 0.06, "rev-vdW-DF2": 0.18}, {"member": "OH_Se", "note": "HSE06's gap is 2.27 eV. At the charge 0, r²SCAN+rVV10 has another shape or spin than HSE06, and rev-vdW-DF2 starts from that.", "HSE06": 0.51, "screened hybrid": 0.48, "r²SCAN+rVV10": 0.42, "rev-vdW-DF2": 0.26}, {"member": "NH₃_Se", "note": "HSE06's gap is 2.27 eV. At the charge 0 the same atoms were 0.1 eV lower as another defect, in r²SCAN+rVV10, which isn't counted.", "HSE06": -0.58, "screened hybrid": -0.6, "r²SCAN+rVV10": -0.7, "rev-vdW-DF2": -0.54}, {"member": "CN_Se", "note": "HSE06's gap is 2.27 eV.", "HSE06": 0.49, "screened hybrid": 0.44, "r²SCAN+rVV10": 0.33, "rev-vdW-DF2": 0.44}, {"member": "CO_Se", "note": "HSE06's gap is 2.27 eV. At the charge 0 the same atoms were 0.3 eV lower as another defect, in HSE06, which isn't counted.", "HSE06": -0.3, "screened hybrid": -0.33, "r²SCAN+rVV10": -0.38, "rev-vdW-DF2": -0.26}, {"member": "N₂_Se", "note": "HSE06's gap is 2.27 eV. At the charge +1 the same atoms were 0.5 eV lower as another defect, in HSE06, which isn't counted. At the charge 0 the same atoms were 1.5 eV lower as another defect, in HSE06, which isn't counted.", "HSE06": 0.26, "screened hybrid": 0.25, "r²SCAN+rVV10": 0.08, "rev-vdW-DF2": 0.12}, {"member": "NO_Se", "note": "HSE06's gap is 2.27 eV.", "HSE06": -0.48, "screened hybrid": -0.57, "r²SCAN+rVV10": -0.48, "rev-vdW-DF2": -0.31}, {"member": "O₂_Se", "note": "HSE06's gap is 2.27 eV. In HSE06 and the screened hybrid the perfect sheet's own level for trapped holes is deeper than this one or within 0.2 eV of it, so in this step the defect holds them little better, if at all.", "HSE06": -1.32, "screened hybrid": -1.33, "r²SCAN+rVV10": -1.27}, {"member": "SH_Se", "note": "HSE06's gap is 2.27 eV. A carrier spreads over the cell, so this is a shallow, band-like level whose depth is mostly set by the cell's size, above all in the screened hybrid. In r²SCAN+rVV10 it moves by +0.00 eV from Γ to the zone's boundary. At the charge 0, r²SCAN+rVV10 has another shape or spin than HSE06, and rev-vdW-DF2 starts from that. In that shape the group has parted. In HSE06 the charge 0 is never the lowest (negative U).", "HSE06": 0.75, "screened hybrid": 0.84}]}, {"quantity": "the (0/-1) level, in eV above the middle of each method's own gap", "methods_and_checks": ["Plane-wave DFT, of single defects or pairs in free-standing monolayers, in cells of 72 to 252 sites at Γ, with no spin–orbit coupling. Each charge's lowest shape and spin was searched for, and charged cells are corrected to a lone defect. HSE06, r²SCAN+rVV10 and rev-vdW-DF2 are relaxed on their own lattices. The screened hybrid, whose exact exchange follows the sheet's screening, is a single point on HSE06's structure. X_Y is X on a site of Y, v a vacancy, ad an adatom and i an interstitial. The levels missed their lab check, by about 15% of the gap against 12 that were measured on substrates, and ordered those no better than chance. HSE06's type of doping was right in 24 of 26 cases. No formation energy was checked against a measurement."], "members": [{"member": "CH_Se", "note": "HSE06's gap is 2.27 eV.", "HSE06": -0.38, "screened hybrid": -0.38, "r²SCAN+rVV10": -0.44, "rev-vdW-DF2": -0.22}, {"member": "CH₂_Se", "note": "HSE06's gap is 2.27 eV.", "HSE06": 1.22, "screened hybrid": 1.2, "r²SCAN+rVV10": 1.1}, {"member": "NH_Se", "note": "No such level was found in or near the gap."}, {"member": "CH₃_Se", "note": "HSE06's gap is 2.27 eV.", "HSE06": 0.34, "screened hybrid": 0.33, "r²SCAN+rVV10": 0.25, "rev-vdW-DF2": 0.35}, {"member": "NH₂_Se", "note": "HSE06's gap is 2.27 eV.", "HSE06": 0.84, "screened hybrid": 0.85, "r²SCAN+rVV10": 0.71, "rev-vdW-DF2": 0.73}, {"member": "OH_Se", "note": "HSE06's gap is 2.27 eV. At the charge 0, r²SCAN+rVV10 has another shape or spin than HSE06, and rev-vdW-DF2 starts from that.", "HSE06": 0.82, "r²SCAN+rVV10": 0.7, "rev-vdW-DF2": 0.96}, {"member": "NH₃_Se", "note": "HSE06's gap is 2.27 eV. At the charge 0 the same atoms were 0.1 eV lower as another defect, in r²SCAN+rVV10, which isn't counted.", "HSE06": 1.25, "screened hybrid": 1.25, "r²SCAN+rVV10": 1.11, "rev-vdW-DF2": 1.16}, {"member": "CN_Se", "note": "HSE06's gap is 2.27 eV.", "HSE06": 0.97, "screened hybrid": 1.08, "r²SCAN+rVV10": 0.89, "rev-vdW-DF2": 0.87}, {"member": "CO_Se", "note": "HSE06's gap is 2.27 eV. At the charge 0 the same atoms were 0.3 eV lower as another defect, in HSE06, which isn't counted. At the charge -1 the same atoms were 0.4 eV lower as another defect, in HSE06, which isn't counted.", "HSE06": 1.16, "screened hybrid": 1.16, "r²SCAN+rVV10": 0.87, "rev-vdW-DF2": 0.89}, {"member": "N₂_Se", "note": "Its atoms didn't stay as named."}, {"member": "NO_Se", "note": "HSE06's gap is 2.27 eV.", "HSE06": -0.01, "screened hybrid": 0.02, "r²SCAN+rVV10": -0.09, "rev-vdW-DF2": 0.05}, {"member": "O₂_Se", "note": "HSE06's gap is 2.27 eV. At the charge -1 the carrier is lower when spread over the cell in HSE06 and r²SCAN+rVV10, where a higher state that holds it is counted. In HSE06 the charge -1 is never the lowest (negative U).", "HSE06": 1.72, "screened hybrid": 1.59, "r²SCAN+rVV10": 1.37, "rev-vdW-DF2": 1.48}, {"member": "SH_Se", "note": "HSE06's gap is 2.27 eV. A carrier spreads over the cell at one of the two charges, so this value depends on the cell's size. In r²SCAN+rVV10 it moves by +0.01 eV from Γ to the zone's boundary. In HSE06 at the charge -1 the group has parted, so this level includes breaking its bond. At the charge 0, r²SCAN+rVV10 has another shape or spin than HSE06, and rev-vdW-DF2 starts from that. In that shape the group has parted. In HSE06 the charge 0 is never the lowest (negative U).", "HSE06": 0.35, "screened hybrid": 0.15, "r²SCAN+rVV10": 0.14, "rev-vdW-DF2": 0.27}]}]}